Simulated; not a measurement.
{"material": "amorphous P₀.₇La₀.₃O₂.₂ on 4H-SiC", "family": "amorphous insulators on GaN and silicon carbide", "design": {"channel": "4H-SiC", "host": "P", "guest": "La", "share": 0.3, "nitrogen": 0}, "what": "one periodic stack of amorphous P₀.₇La₀.₃O₂.₂ and 4H-SiC(0001), with two interfaces", "formula": "La9C120H24O78P21Si120", "method": "Quenched from the melt with the learned potential PET-MAD, and partly relaxed in r²SCAN with the channel's inner planes held. The barriers use this stack's line-up, HSE06 edges for the channel, and dielectric-dependent PBE0 edges for the vibrating glass. The channel is two mirrored halves, whose backs are capped with hydrogen and face each other across a gap.", "check_against_measurements": {"summary": "Barriers for holes were compared with 18 photoemission values from three groups, mostly of simple oxides on GaN. A change of insulator within one group's values was 0.63 eV off, against 1.03 eV for predicting no change, but among the metal oxides alone it was hardly better than predicting no change. Barriers for electrons failed the same check (1.6 eV off, no better than no change), and oxynitrides, the interface's own dipole and the other properties are unchecked.", "properties": {"barrier for holes": {"bar": "missed, with an error in a change of 0.63 eV, where 0.5 was allowed and predicting no change gives 1.03", "least_change_taken_as_resolved": "0.65 eV"}}, "failed": {"barrier for electrons": "an error in a change of 1.63 eV, against a bar of 0.50 and 1.60 for predicting no change"}}, "known_limit": "Against 12 measured cases on GaN and SiC, ten of this method's conduction edges were within about 0.8 eV, as often high as low. MgO's was about 3 eV too low, and that of an oxide of Al and Ti 1.5 eV too high. So a change in the barrier for electrons between insulators was no better than predicting none.", "caveats": ["By our own rule, a cell is partly crystallised if its cations' strongest Bragg peak is over half a perfect crystal's. Glassy ones have 0.15 to 0.4 of it, and some lie between.", "The hybrid's gaps of these glasses can miss those of real films by about 2 eV either way. Silica's is 9.9 eV against a measured 8.9 (Afanas'ev and Stesmans, 2000), and MgO's barriers on GaN are 2.3 eV for holes and 0.1 for electrons, against a measured 1.2 and 2.8 (Supardan and colleagues, 2019)."], "quench_ps": 14.1, "partly_crystallised": false, "strongest_bragg_peak_of_the_cations": 0.298, "barriers_ev": {"electrons": 4.761, "holes": 0.849}, "r2scan_gap_at_one_k_point_ev": 1.394, "largest_force_left_ev_angstrom": 0.07, "structure_from_learned_potential": {"lattice_angstrom": [[9.228, 5.328, 0.0], [-9.228, 5.328, 0.0], [0.0, 0.0, 46.549]], "sites_fractional": [["Si", 0.0004, 0.499, 0.5879], ["Si", 0.167, 0.834, 0.5867], ["Si", 0.9984, 0.9986, 0.5871], ["Si", 0.1633, 0.3292, 0.588], ["Si", 0.3297, 0.6731, 0.5896], ["Si", 0.334, 0.1637, 0.5925], ["Si", 0.4962, 0.4973, 0.5897], ["Si", 0.6688, 0.8328, 0.5874], ["Si", 0.5046, 0.0047, 0.586], ["Si", 0.6645, 0.3298, 0.5872], ["Si", 0.8321, 0.6693, 0.5877], ["Si", 0.8298, 0.1669, 0.5867], ["C", 0.1645, 0.6659, 0.5745], ["C", 0.3345, 0.9999, 0.5752], ["C", 0.1672, 0.1647, 0.576], ["C", 0.3302, 0.5024, 0.5772], ["C", 0.5006, 0.8329, 0.576], ["C", 0.4981, 0.3324, 0.5762], ["C", 0.6635, 0.664, 0.575], ["C", 0.8327, 0.0011, 0.5745], ["C", 0.6678, 0.1686, 0.5724], ["C", 0.8329, 0.501, 0.5765], ["C", 0.9998, 0.8331, 0.5744], ["C", 0.9985, 0.3322, 0.575], ["Si", 0.1665, 0.6663, 0.5341], ["Si", 0.3336, 0.0008, 0.5346], ["Si", 0.1673, 0.1662, 0.5349], ["Si", 0.3328, 0.5007, 0.5352], ["Si", 0.4998, 0.8327, 0.5345], ["Si", 0.4991, 0.3328, 0.5352], ["Si", 0.6657, 0.6656, 0.5344], ["Si", 0.8332, 0.0004, 0.534], ["Si", 0.6667, 0.167, 0.5331], ["Si", 0.8331, 0.5004, 0.5346], ["Si", 0.0001, 0.8334, 0.534], ["Si", 0.9998, 0.3331, 0.5342], ["C", 0.1667, 0.5, 0.5212], ["C", 0.3333, 0.8333, 0.5212], ["C", 0.1667, 1.0, 0.5212], ["C", 0.3333, 0.3333, 0.5212], ["C", 0.5, 0.6667, 0.5212], ["C", 0.5, 0.1667, 0.5212], ["C", 0.6667, 0.5, 0.5212], ["C", 0.8333, 0.8333, 0.5212], ["C", 0.6667, 1.0, 0.5212], ["C", 0.8333, 0.3333, 0.5212], ["C", 0.0, 0.6667, 0.5212], ["C", 0.0, 0.1667, 0.5212], ["Si", 0.1667, 0.5, 0.4805], ["Si", 0.3333, 0.8333, 0.4805], ["Si", 0.1667, 1.0, 0.4805], ["Si", 0.3333, 0.3333, 0.4805], ["Si", 0.5, 0.6667, 0.4805], ["Si", 0.5, 0.1667, 0.4805], ["Si", 0.6667, 0.5, 0.4805], ["Si", 0.8333, 0.8333, 0.4805], ["Si", 0.6667, 1.0, 0.4805], ["Si", 0.8333, 0.3333, 0.4805], ["Si", 0.0, 0.6667, 0.4805], ["Si", 0.0, 0.1667, 0.4805], ["C", 0.1667, 0.6667, 0.467], ["C", 0.3333, 0.0, 0.467], ["C", 0.1667, 0.1667, 0.467], ["C", 0.3333, 0.5, 0.467], ["C", 0.5, 0.8333, 0.467], ["C", 0.5, 0.3333, 0.467], ["C", 0.6667, 0.6667, 0.467], ["C", 0.8333, 0.0, 0.467], ["C", 0.6667, 0.1667, 0.467], ["C", 0.8333, 0.5, 0.467], ["C", 0.0, 0.8333, 0.467], ["C", 0.0, 0.3333, 0.467], ["Si", 0.1667, 0.6667, 0.4264], ["Si", 0.3333, 0.0, 0.4264], ["Si", 0.1667, 0.1667, 0.4264], ["Si", 0.3333, 0.5, 0.4264], ["Si", 0.5, 0.8333, 0.4264], ["Si", 0.5, 0.3333, 0.4264], ["Si", 0.6667, 0.6667, 0.4264], ["Si", 0.8333, 0.0, 0.4264], ["Si", 0.6667, 0.1667, 0.4264], ["Si", 0.8333, 0.5, 0.4264], ["Si", 0.0, 0.8333, 0.4264], ["Si", 0.0, 0.3333, 0.4264], ["C", 1.0, 0.5, 0.413], ["C", 0.1667, 0.8333, 0.413], ["C", 0.0, 0.0, 0.413], ["C", 0.1667, 0.3333, 0.413], ["C", 0.3333, 0.6667, 0.413], ["C", 0.3333, 0.1667, 0.413], ["C", 0.5, 0.5, 0.413], ["C", 0.6667, 0.8333, 0.413], ["C", 0.5, 1.0, 0.413], ["C", 0.6667, 0.3333, 0.413], ["C", 0.8333, 0.6667, 0.413], ["C", 0.8333, 0.1667, 0.413], ["Si", 1.0, 0.5, 0.3724], ["Si", 0.1667, 0.8333, 0.3724], ["Si", 0.0, 0.0, 0.3724], ["Si", 0.1667, 0.3333, 0.3724], ["Si", 0.3333, 0.6667, 0.3724], ["Si", 0.3333, 0.1667, 0.3724], ["Si", 0.5, 0.5, 0.3724], ["Si", 0.6667, 0.8333, 0.3724], ["Si", 0.5, 1.0, 0.3724], ["Si", 0.6667, 0.3333, 0.3724], ["Si", 0.8333, 0.6667, 0.3724], ["Si", 0.8333, 0.1667, 0.3724], ["C", 0.1667, 0.6667, 0.3588], ["C", 0.3333, 0.0, 0.3588], ["C", 0.1667, 0.1667, 0.3588], ["C", 0.3333, 0.5, 0.3588], ["C", 0.5, 0.8333, 0.3588], ["C", 0.5, 0.3333, 0.3588], ["C", 0.6667, 0.6667, 0.3588], ["C", 0.8333, 0.0, 0.3588], ["C", 0.6667, 0.1667, 0.3588], ["C", 0.8333, 0.5, 0.3588], ["C", 0.0, 0.8333, 0.3588], ["C", 0.0, 0.3333, 0.3588], ["H", 0.1667, 0.6667, 0.3358], ["H", 0.3333, 0.0, 0.3358], ["H", 0.1667, 0.1667, 0.3358], ["H", 0.3333, 0.5, 0.3358], ["H", 0.5, 0.8333, 0.3358], ["H", 0.5, 0.3333, 0.3358], ["H", 0.6667, 0.6667, 0.3358], ["H", 0.8333, 0.0, 0.3358], ["H", 0.6667, 0.1667, 0.3358], ["H", 0.8333, 0.5, 0.3358], ["H", 0.0, 0.8333, 0.3358], ["H", 0.0, 0.3333, 0.3358], ["Si", 0.0029, 0.502, 0.0003], ["Si", 0.167, 0.8302, 0.0007], ["Si", 0.9927, 0.9934, 0.0019], ["Si", 0.1672, 0.3327, 0.9997], ["Si", 0.3304, 0.6651, 0.0013], ["Si", 0.3254, 0.1674, 0.9994], ["Si", 0.4997, 0.5077, 0.9972], ["Si", 0.669, 0.8332, 0.0021], ["Si", 0.5061, 0.008, 0.9988], ["Si", 0.6626, 0.3277, 0.9989], ["Si", 0.8302, 0.6662, 0.0011], ["Si", 0.8381, 0.1646, 0.9976], ["C", 0.1665, 0.6668, 0.015], ["C", 0.3336, 0.0019, 0.0115], ["C", 0.1602, 0.1637, 0.0136], ["C", 0.3319, 0.4998, 0.0133], ["C", 0.4998, 0.8351, 0.0116], ["C", 0.497, 0.3345, 0.0113], ["C", 0.6659, 0.6658, 0.0145], ["C", 0.832, 0.9993, 0.0149], ["C", 0.6708, 0.1679, 0.0132], ["C", 0.8314, 0.4979, 0.0114], ["C", 0.0008, 0.8304, 0.0139], ["C", 0.0017, 0.335, 0.0123], ["Si", 0.1665, 0.6663, 0.0549], ["Si", 0.3337, 0.0008, 0.0536], ["Si", 0.1654, 0.1664, 0.0543], ["Si", 0.333, 0.4998, 0.054], ["Si", 0.5002, 0.8341, 0.0539], ["Si", 0.4994, 0.3338, 0.0532], ["Si", 0.6663, 0.6661, 0.0545], ["Si", 0.8332, 0.0003, 0.0547], ["Si", 0.6676, 0.1668, 0.0538], ["Si", 0.8326, 0.4992, 0.0537], ["Si", 0.0001, 0.8327, 0.0546], ["Si", 0.0003, 0.3335, 0.0536], ["C", 0.1667, 0.5, 0.0675], ["C", 0.3333, 0.8333, 0.0675], ["C", 0.1667, 1.0, 0.0675], ["C", 0.3333, 0.3333, 0.0675], ["C", 0.5, 0.6667, 0.0675], ["C", 0.5, 0.1667, 0.0675], ["C", 0.6667, 0.5, 0.0675], ["C", 0.8333, 0.8333, 0.0675], ["C", 0.6667, 1.0, 0.0675], ["C", 0.8333, 0.3333, 0.0675], ["C", 0.0, 0.6667, 0.0675], ["C", 0.0, 0.1667, 0.0675], ["Si", 0.1667, 0.5, 0.1082], ["Si", 0.3333, 0.8333, 0.1082], ["Si", 0.1667, 1.0, 0.1082], ["Si", 0.3333, 0.3333, 0.1082], ["Si", 0.5, 0.6667, 0.1082], ["Si", 0.5, 0.1667, 0.1082], ["Si", 0.6667, 0.5, 0.1082], ["Si", 0.8333, 0.8333, 0.1082], ["Si", 0.6667, 1.0, 0.1082], ["Si", 0.8333, 0.3333, 0.1082], ["Si", 0.0, 0.6667, 0.1082], ["Si", 0.0, 0.1667, 0.1082], ["C", 0.1667, 0.6667, 0.1217], ["C", 0.3333, 0.0, 0.1217], ["C", 0.1667, 0.1667, 0.1217], ["C", 0.3333, 0.5, 0.1217], ["C", 0.5, 0.8333, 0.1217], ["C", 0.5, 0.3333, 0.1217], ["C", 0.6667, 0.6667, 0.1217], ["C", 0.8333, 0.0, 0.1217], ["C", 0.6667, 0.1667, 0.1217], ["C", 0.8333, 0.5, 0.1217], ["C", 0.0, 0.8333, 0.1217], ["C", 0.0, 0.3333, 0.1217], ["Si", 0.1667, 0.6667, 0.1623], ["Si", 0.3333, 0.0, 0.1623], ["Si", 0.1667, 0.1667, 0.1623], ["Si", 0.3333, 0.5, 0.1623], ["Si", 0.5, 0.8333, 0.1623], ["Si", 0.5, 0.3333, 0.1623], ["Si", 0.6667, 0.6667, 0.1623], ["Si", 0.8333, 0.0, 0.1623], ["Si", 0.6667, 0.1667, 0.1623], ["Si", 0.8333, 0.5, 0.1623], ["Si", 0.0, 0.8333, 0.1623], ["Si", 0.0, 0.3333, 0.1623], ["C", 1.0, 0.5, 0.1757], ["C", 0.1667, 0.8333, 0.1757], ["C", 0.0, 0.0, 0.1757], ["C", 0.1667, 0.3333, 0.1757], ["C", 0.3333, 0.6667, 0.1757], ["C", 0.3333, 0.1667, 0.1757], ["C", 0.5, 0.5, 0.1757], ["C", 0.6667, 0.8333, 0.1757], ["C", 0.5, 1.0, 0.1757], ["C", 0.6667, 0.3333, 0.1757], ["C", 0.8333, 0.6667, 0.1757], ["C", 0.8333, 0.1667, 0.1757], ["Si", 1.0, 0.5, 0.2164], ["Si", 0.1667, 0.8333, 0.2164], ["Si", 0.0, 0.0, 0.2164], ["Si", 0.1667, 0.3333, 0.2164], ["Si", 0.3333, 0.6667, 0.2164], ["Si", 0.3333, 0.1667, 0.2164], ["Si", 0.5, 0.5, 0.2164], ["Si", 0.6667, 0.8333, 0.2164], ["Si", 0.5, 1.0, 0.2164], ["Si", 0.6667, 0.3333, 0.2164], ["Si", 0.8333, 0.6667, 0.2164], ["Si", 0.8333, 0.1667, 0.2164], ["C", 0.1667, 0.6667, 0.2299], ["C", 0.3333, 0.0, 0.2299], ["C", 0.1667, 0.1667, 0.2299], ["C", 0.3333, 0.5, 0.2299], ["C", 0.5, 0.8333, 0.2299], ["C", 0.5, 0.3333, 0.2299], ["C", 0.6667, 0.6667, 0.2299], ["C", 0.8333, 0.0, 0.2299], ["C", 0.6667, 0.1667, 0.2299], ["C", 0.8333, 0.5, 0.2299], ["C", 0.0, 0.8333, 0.2299], ["C", 0.0, 0.3333, 0.2299], ["H", 0.1667, 0.6667, 0.2529], ["H", 0.3333, 0.0, 0.2529], ["H", 0.1667, 0.1667, 0.2529], ["H", 0.3333, 0.5, 0.2529], ["H", 0.5, 0.8333, 0.2529], ["H", 0.5, 0.3333, 0.2529], ["H", 0.6667, 0.6667, 0.2529], ["H", 0.8333, 0.0, 0.2529], ["H", 0.6667, 0.1667, 0.2529], ["H", 0.8333, 0.5, 0.2529], ["H", 0.0, 0.8333, 0.2529], ["H", 0.0, 0.3333, 0.2529], ["O", 0.3479, 0.9031, 0.6627], ["P", 0.2331, 0.1712, 0.7337], ["P", 0.5065, 0.9078, 0.8857], ["O", 0.6532, 0.308, 0.9635], ["O", 0.5355, 0.3858, 0.8346], ["O", 0.6971, 0.8348, 0.6229], ["O", 0.5033, 0.6196, 0.6714], ["O", 0.9673, 0.3311, 0.7738], ["P", 0.11, 0.4097, 0.8668], ["O", 0.0646, 0.8464, 0.8505], ["O", 0.7187, 0.1827, 0.7543], ["O", 0.7059, 0.1866, 0.9226], ["O", 0.6714, 0.3018, 0.6222], ["O", 0.749, 0.3405, 0.7951], ["P", 0.8242, 0.8244, 0.9534], ["P", 0.2307, 0.2384, 0.9433], ["O", 0.413, 0.9764, 0.8775], ["P", 0.6684, 0.1645, 0.6358], ["O", 0.4775, 0.1056, 0.7894], ["O", 0.3041, 0.3526, 0.6646], ["O", 0.1427, 0.3115, 0.6229], ["P", 0.7864, 0.7967, 0.7667], ["O", 0.1861, 0.1125, 0.8573], ["O", 0.6911, 0.9878, 0.7212], ["P", 0.8112, 0.2508, 0.7841], ["O", 0.0103, 0.4946, 0.6231], ["O", 0.6923, 0.832, 0.9666], ["O", 0.1064, 0.1335, 0.9253], ["O", 0.4984, 0.9082, 0.8158], ["O", 0.8142, 0.8316, 0.9219], ["La", 0.915, 0.997, 0.7092], ["O", 0.516, 0.8681, 0.9169], ["P", 0.8331, 0.8347, 0.6364], ["O", 0.1757, 0.3709, 0.8369], ["O", 0.2497, 0.1392, 0.7653], ["O", 0.5234, 0.0348, 0.9636], ["O", 0.1833, 0.6649, 0.9201], ["La", 0.4281, 0.6029, 0.9174], ["O", 0.9687, 0.9687, 0.6223], ["O", 0.7192, 0.7303, 0.7352], ["O", 0.5094, 0.9238, 0.7617], ["O", 0.7023, 0.665, 0.8439], ["P", 0.0204, 0.4986, 0.6568], ["La", 0.3974, 0.2158, 0.8825], ["O", 0.3052, 0.6649, 0.9654], ["P", 0.4789, 0.4838, 0.6591], ["O", 0.1256, 0.6647, 0.6632], ["P", 0.3037, 0.49, 0.8171], ["P", 0.7955, 0.624, 0.7356], ["O", 0.9165, 0.9633, 0.8703], ["O", 0.2298, 0.4521, 0.8886], ["O", 0.0358, 0.1741, 0.6689], ["O", 0.465, 0.1627, 0.9257], ["P", 0.6064, 0.0414, 0.7381], ["O", 0.4855, 0.4978, 0.6245], ["P", 0.1486, 0.3104, 0.6562], ["La", 0.4162, 0.1525, 0.6831], ["O", 0.1839, 0.3279, 0.9639], ["P", 0.5644, 0.5271, 0.8491], ["O", 0.1675, 0.8033, 0.9647], ["La", 0.0668, 0.187, 0.7883], ["La", 0.5229, 0.3275, 0.7797], ["O", 0.8379, 0.8408, 0.6677], ["P", 0.1689, 0.6677, 0.9513], ["O", 0.1647, 0.8232, 0.6221], ["O", 0.5106, 0.0801, 0.7211], ["O", 0.3203, 0.3981, 0.794], ["O", 0.272, 0.8503, 0.7911], ["O", 0.6756, 0.7677, 0.7887], ["O", 0.3839, 0.2856, 0.7232], ["O", 0.7973, 0.1225, 0.802], ["O", 0.6484, 0.1531, 0.6668], ["O", 0.0862, 0.5313, 0.8575], ["O", 0.3359, 0.1554, 0.6261], ["P", 0.2511, 0.7835, 0.6442], ["O", 0.3181, 0.7068, 0.6251], ["O", 0.0317, 0.5316, 0.9645], ["O", 0.832, 0.6969, 0.6233], ["O", 0.5525, 0.4013, 0.6674], ["O", 0.2685, 0.6018, 0.8082], ["O", 0.8835, 0.4293, 0.6715], ["O", 0.3529, 0.3394, 0.9239], ["O", 0.9825, 0.9899, 0.8203], ["P", 0.4338, 0.9465, 0.7904], ["O", 0.4413, 0.7614, 0.8691], ["O", 0.4989, 0.5378, 0.9638], ["O", 0.8259, 0.6871, 0.9651], ["O", 0.1773, 0.0445, 0.7115], ["O", 0.856, 0.694, 0.7681], ["O", 0.9005, 0.9531, 0.761], ["O", 0.855, 0.1547, 0.9641], ["O", 0.6647, 0.0055, 0.8747], ["O", 0.9638, 0.9557, 0.9666], ["O", 0.808, 0.1681, 0.6227], ["La", 0.8634, 0.094, 0.9111], ["O", 0.4462, 0.5649, 0.8353], ["O", 0.9753, 0.2687, 0.8737], ["P", 0.5893, 0.1712, 0.9423], ["P", 0.0383, 0.9742, 0.8508], ["O", 0.5214, 0.4908, 0.8808], ["O", 0.9073, 0.6799, 0.7131], ["O", 0.1311, 0.4443, 0.6644], ["O", 0.6823, 0.4695, 0.7397], ["La", 0.2366, 0.7693, 0.8412], ["La", 0.7127, 0.9015, 0.8336], ["O", 0.539, 0.0282, 0.6207], ["O", 0.288, 0.1616, 0.9646], ["O", 0.1103, 0.2109, 0.7338]]}, "structure_after_r2scan": {"lattice_angstrom": [[9.228, 5.328, 0.0], [-9.228, 5.328, 0.0], [0.0, 0.0, 46.549]], "sites_fractional": [["Si", 0.0011, 0.4985, 0.5886], ["Si", 0.1676, 0.8335, 0.5874], ["Si", 0.9988, 0.9983, 0.5876], ["Si", 0.1635, 0.3285, 0.5887], ["Si", 0.3304, 0.6724, 0.5899], ["Si", 0.3341, 0.1635, 0.5926], ["Si", 0.4969, 0.4969, 0.59], ["Si", 0.6688, 0.8323, 0.5878], ["Si", 0.5047, 0.0042, 0.5864], ["Si", 0.6647, 0.3293, 0.5877], ["Si", 0.8323, 0.669, 0.5882], ["Si", 0.8306, 0.1662, 0.5869], ["C", 0.1647, 0.6654, 0.5748], ["C", 0.3346, 0.999, 0.5753], ["C", 0.167, 0.1647, 0.5761], ["C", 0.3304, 0.5015, 0.5774], ["C", 0.501, 0.8326, 0.5761], ["C", 0.4991, 0.3324, 0.5762], ["C", 0.6637, 0.6637, 0.5751], ["C", 0.833, 0.0006, 0.5745], ["C", 0.6681, 0.1681, 0.5725], ["C", 0.8336, 0.5007, 0.5769], ["C", 0.0007, 0.8329, 0.5747], ["C", 0.9993, 0.3322, 0.5752], ["Si", 0.1665, 0.6661, 0.5344], ["Si", 0.3336, 0.0005, 0.5348], ["Si", 0.1671, 0.166, 0.5352], ["Si", 0.3327, 0.5005, 0.5355], ["Si", 0.4999, 0.8326, 0.5347], ["Si", 0.4994, 0.3328, 0.5354], ["Si", 0.6657, 0.6655, 0.5346], ["Si", 0.8333, 0.0004, 0.5342], ["Si", 0.6667, 0.167, 0.5334], ["Si", 0.8332, 0.5004, 0.535], ["Si", 0.0004, 0.8333, 0.5343], ["Si", 0.9999, 0.333, 0.5345], ["C", 0.1667, 0.5, 0.5212], ["C", 0.3333, 0.8333, 0.5212], ["C", 0.1667, 1.0, 0.5212], ["C", 0.3333, 0.3333, 0.5212], ["C", 0.5, 0.6667, 0.5212], ["C", 0.5, 0.1667, 0.5212], ["C", 0.6667, 0.5, 0.5212], ["C", 0.8333, 0.8333, 0.5212], ["C", 0.6667, 1.0, 0.5212], ["C", 0.8333, 0.3333, 0.5212], ["C", 0.0, 0.6667, 0.5212], ["C", 0.0, 0.1667, 0.5212], ["Si", 0.1667, 0.5, 0.4805], ["Si", 0.3333, 0.8333, 0.4805], ["Si", 0.1667, 1.0, 0.4805], ["Si", 0.3333, 0.3333, 0.4805], ["Si", 0.5, 0.6667, 0.4805], ["Si", 0.5, 0.1667, 0.4805], ["Si", 0.6667, 0.5, 0.4805], ["Si", 0.8333, 0.8333, 0.4805], ["Si", 0.6667, 1.0, 0.4805], ["Si", 0.8333, 0.3333, 0.4805], ["Si", 0.0, 0.6667, 0.4805], ["Si", 0.0, 0.1667, 0.4805], ["C", 0.1667, 0.6667, 0.467], ["C", 0.3333, 0.0, 0.467], ["C", 0.1667, 0.1667, 0.467], ["C", 0.3333, 0.5, 0.467], ["C", 0.5, 0.8333, 0.467], ["C", 0.5, 0.3333, 0.467], ["C", 0.6667, 0.6667, 0.467], ["C", 0.8333, 0.0, 0.467], ["C", 0.6667, 0.1667, 0.467], ["C", 0.8333, 0.5, 0.467], ["C", 0.0, 0.8333, 0.467], ["C", 0.0, 0.3333, 0.467], ["Si", 0.1667, 0.6667, 0.4264], ["Si", 0.3333, 0.0, 0.4264], ["Si", 0.1667, 0.1667, 0.4264], ["Si", 0.3333, 0.5, 0.4264], ["Si", 0.5, 0.8333, 0.4264], ["Si", 0.5, 0.3333, 0.4264], ["Si", 0.6667, 0.6667, 0.4264], ["Si", 0.8333, 0.0, 0.4264], ["Si", 0.6667, 0.1667, 0.4264], ["Si", 0.8333, 0.5, 0.4264], ["Si", 0.0, 0.8333, 0.4264], ["Si", 0.0, 0.3333, 0.4264], ["C", 1.0, 0.5, 0.413], ["C", 0.1667, 0.8333, 0.413], ["C", 0.0, 0.0, 0.413], ["C", 0.1667, 0.3333, 0.413], ["C", 0.3333, 0.6667, 0.413], ["C", 0.3333, 0.1667, 0.413], ["C", 0.5, 0.5, 0.413], ["C", 0.6667, 0.8333, 0.413], ["C", 0.5, 1.0, 0.413], ["C", 0.6667, 0.3333, 0.413], ["C", 0.8333, 0.6667, 0.413], ["C", 0.8333, 0.1667, 0.413], ["Si", 1.0, 0.5, 0.3724], ["Si", 0.1667, 0.8333, 0.3724], ["Si", 0.0, 0.0, 0.3724], ["Si", 0.1667, 0.3333, 0.3724], ["Si", 0.3333, 0.6667, 0.3724], ["Si", 0.3333, 0.1667, 0.3724], ["Si", 0.5, 0.5, 0.3724], ["Si", 0.6667, 0.8333, 0.3724], ["Si", 0.5, 1.0, 0.3724], ["Si", 0.6667, 0.3333, 0.3724], ["Si", 0.8333, 0.6667, 0.3724], ["Si", 0.8333, 0.1667, 0.3724], ["C", 0.1667, 0.6667, 0.3588], ["C", 0.3333, 0.0, 0.3588], ["C", 0.1667, 0.1667, 0.3588], ["C", 0.3333, 0.5, 0.3588], ["C", 0.5, 0.8333, 0.3588], ["C", 0.5, 0.3333, 0.3588], ["C", 0.6667, 0.6667, 0.3588], ["C", 0.8333, 0.0, 0.3588], ["C", 0.6667, 0.1667, 0.3588], ["C", 0.8333, 0.5, 0.3588], ["C", 0.0, 0.8333, 0.3588], ["C", 0.0, 0.3333, 0.3588], ["H", 0.1667, 0.6667, 0.3358], ["H", 0.3333, 0.0, 0.3358], ["H", 0.1667, 0.1667, 0.3358], ["H", 0.3333, 0.5, 0.3358], ["H", 0.5, 0.8333, 0.3358], ["H", 0.5, 0.3333, 0.3358], ["H", 0.6667, 0.6667, 0.3358], ["H", 0.8333, 0.0, 0.3358], ["H", 0.6667, 0.1667, 0.3358], ["H", 0.8333, 0.5, 0.3358], ["H", 0.0, 0.8333, 0.3358], ["H", 0.0, 0.3333, 0.3358], ["Si", 0.0028, 0.5019, 0.0005], ["Si", 0.1673, 0.8302, 0.0009], ["Si", 0.9932, 0.9938, 0.0018], ["Si", 0.1682, 0.3329, 0.9998], ["Si", 0.3303, 0.6646, 0.0012], ["Si", 0.3264, 0.1672, 0.9997], ["Si", 0.4999, 0.508, 0.9976], ["Si", 0.6689, 0.8329, 0.0021], ["Si", 0.5067, 0.0082, 0.9991], ["Si", 0.6631, 0.328, 0.9994], ["Si", 0.8304, 0.6664, 0.0012], ["Si", 0.839, 0.1648, 0.998], ["C", 0.1667, 0.6667, 0.0152], ["C", 0.3339, 0.0017, 0.0119], ["C", 0.1608, 0.1636, 0.0138], ["C", 0.3319, 0.4999, 0.0136], ["C", 0.4998, 0.8349, 0.0118], ["C", 0.4976, 0.3345, 0.0116], ["C", 0.6664, 0.6659, 0.0149], ["C", 0.8321, 0.999, 0.0151], ["C", 0.6712, 0.1681, 0.0137], ["C", 0.8316, 0.4983, 0.0117], ["C", 0.0014, 0.8307, 0.014], ["C", 0.0024, 0.3354, 0.0125], ["Si", 0.1665, 0.6662, 0.0548], ["Si", 0.3337, 0.0007, 0.0535], ["Si", 0.1652, 0.1662, 0.0542], ["Si", 0.3329, 0.4998, 0.0539], ["Si", 0.5002, 0.834, 0.0536], ["Si", 0.4994, 0.3338, 0.053], ["Si", 0.6663, 0.666, 0.0545], ["Si", 0.8332, 0.0002, 0.0546], ["Si", 0.6678, 0.1668, 0.0537], ["Si", 0.8326, 0.4993, 0.0536], ["Si", 0.0002, 0.8327, 0.0544], ["Si", 0.0006, 0.3337, 0.0535], ["C", 0.1667, 0.5, 0.0675], ["C", 0.3333, 0.8333, 0.0675], ["C", 0.1667, 1.0, 0.0675], ["C", 0.3333, 0.3333, 0.0675], ["C", 0.5, 0.6667, 0.0675], ["C", 0.5, 0.1667, 0.0675], ["C", 0.6667, 0.5, 0.0675], ["C", 0.8333, 0.8333, 0.0675], ["C", 0.6667, 1.0, 0.0675], ["C", 0.8333, 0.3333, 0.0675], ["C", 0.0, 0.6667, 0.0675], ["C", 0.0, 0.1667, 0.0675], ["Si", 0.1667, 0.5, 0.1082], ["Si", 0.3333, 0.8333, 0.1082], ["Si", 0.1667, 1.0, 0.1082], ["Si", 0.3333, 0.3333, 0.1082], ["Si", 0.5, 0.6667, 0.1082], ["Si", 0.5, 0.1667, 0.1082], ["Si", 0.6667, 0.5, 0.1082], ["Si", 0.8333, 0.8333, 0.1082], ["Si", 0.6667, 1.0, 0.1082], ["Si", 0.8333, 0.3333, 0.1082], ["Si", 0.0, 0.6667, 0.1082], ["Si", 0.0, 0.1667, 0.1082], ["C", 0.1667, 0.6667, 0.1217], ["C", 0.3333, 0.0, 0.1217], ["C", 0.1667, 0.1667, 0.1217], ["C", 0.3333, 0.5, 0.1217], ["C", 0.5, 0.8333, 0.1217], ["C", 0.5, 0.3333, 0.1217], ["C", 0.6667, 0.6667, 0.1217], ["C", 0.8333, 0.0, 0.1217], ["C", 0.6667, 0.1667, 0.1217], ["C", 0.8333, 0.5, 0.1217], ["C", 0.0, 0.8333, 0.1217], ["C", 0.0, 0.3333, 0.1217], ["Si", 0.1667, 0.6667, 0.1623], ["Si", 0.3333, 0.0, 0.1623], ["Si", 0.1667, 0.1667, 0.1623], ["Si", 0.3333, 0.5, 0.1623], ["Si", 0.5, 0.8333, 0.1623], ["Si", 0.5, 0.3333, 0.1623], ["Si", 0.6667, 0.6667, 0.1623], ["Si", 0.8333, 0.0, 0.1623], ["Si", 0.6667, 0.1667, 0.1623], ["Si", 0.8333, 0.5, 0.1623], ["Si", 0.0, 0.8333, 0.1623], ["Si", 0.0, 0.3333, 0.1623], ["C", 1.0, 0.5, 0.1757], ["C", 0.1667, 0.8333, 0.1757], ["C", 0.0, 0.0, 0.1757], ["C", 0.1667, 0.3333, 0.1757], ["C", 0.3333, 0.6667, 0.1757], ["C", 0.3333, 0.1667, 0.1757], ["C", 0.5, 0.5, 0.1757], ["C", 0.6667, 0.8333, 0.1757], ["C", 0.5, 1.0, 0.1757], ["C", 0.6667, 0.3333, 0.1757], ["C", 0.8333, 0.6667, 0.1757], ["C", 0.8333, 0.1667, 0.1757], ["Si", 1.0, 0.5, 0.2164], ["Si", 0.1667, 0.8333, 0.2164], ["Si", 0.0, 0.0, 0.2164], ["Si", 0.1667, 0.3333, 0.2164], ["Si", 0.3333, 0.6667, 0.2164], ["Si", 0.3333, 0.1667, 0.2164], ["Si", 0.5, 0.5, 0.2164], ["Si", 0.6667, 0.8333, 0.2164], ["Si", 0.5, 1.0, 0.2164], ["Si", 0.6667, 0.3333, 0.2164], ["Si", 0.8333, 0.6667, 0.2164], ["Si", 0.8333, 0.1667, 0.2164], ["C", 0.1667, 0.6667, 0.2299], ["C", 0.3333, 0.0, 0.2299], ["C", 0.1667, 0.1667, 0.2299], ["C", 0.3333, 0.5, 0.2299], ["C", 0.5, 0.8333, 0.2299], ["C", 0.5, 0.3333, 0.2299], ["C", 0.6667, 0.6667, 0.2299], ["C", 0.8333, 0.0, 0.2299], ["C", 0.6667, 0.1667, 0.2299], ["C", 0.8333, 0.5, 0.2299], ["C", 0.0, 0.8333, 0.2299], ["C", 0.0, 0.3333, 0.2299], ["H", 0.1667, 0.6667, 0.2529], ["H", 0.3333, 0.0, 0.2529], ["H", 0.1667, 0.1667, 0.2529], ["H", 0.3333, 0.5, 0.2529], ["H", 0.5, 0.8333, 0.2529], ["H", 0.5, 0.3333, 0.2529], ["H", 0.6667, 0.6667, 0.2529], ["H", 0.8333, 0.0, 0.2529], ["H", 0.6667, 0.1667, 0.2529], ["H", 0.8333, 0.5, 0.2529], ["H", 0.0, 0.8333, 0.2529], ["H", 0.0, 0.3333, 0.2529], ["O", 0.3523, 0.9021, 0.6631], ["P", 0.251, 0.1741, 0.7353], ["P", 0.5088, 0.9058, 0.8874], ["O", 0.6563, 0.3095, 0.9642], ["O", 0.5612, 0.4012, 0.8354], ["O", 0.6966, 0.835, 0.6231], ["O", 0.5062, 0.6205, 0.6711], ["O", 0.989, 0.3449, 0.7738], ["P", 0.1168, 0.4121, 0.8662], ["O", 0.0849, 0.8632, 0.8525], ["O", 0.7296, 0.2053, 0.7564], ["O", 0.7102, 0.1894, 0.9235], ["O", 0.6724, 0.3007, 0.6226], ["O", 0.7796, 0.3643, 0.7971], ["P", 0.8243, 0.8241, 0.9533], ["P", 0.236, 0.2401, 0.9434], ["O", 0.4232, 0.9818, 0.8786], ["P", 0.6708, 0.1636, 0.6359], ["O", 0.4998, 0.1215, 0.7943], ["O", 0.3073, 0.3549, 0.665], ["O", 0.1421, 0.3092, 0.6236], ["P", 0.7865, 0.8005, 0.7695], ["O", 0.2048, 0.1294, 0.8589], ["O", 0.7238, 0.0078, 0.7255], ["P", 0.8349, 0.2702, 0.785], ["O", 0.0125, 0.4933, 0.6237], ["O", 0.6933, 0.8317, 0.9669], ["O", 0.1083, 0.1341, 0.9265], ["O", 0.5149, 0.9196, 0.8188], ["O", 0.8131, 0.8311, 0.922], ["La", 0.9325, 0.9841, 0.7115], ["O", 0.5122, 0.8664, 0.9189], ["P", 0.8324, 0.835, 0.6366], ["O", 0.1842, 0.3756, 0.8365], ["O", 0.2715, 0.1484, 0.7668], ["O", 0.5264, 0.0373, 0.9642], ["O", 0.1789, 0.6645, 0.9202], ["La", 0.4322, 0.6039, 0.9169], ["O", 0.9686, 0.9689, 0.6227], ["O", 0.7147, 0.7326, 0.7384], ["O", 0.5366, 0.944, 0.7647], ["O", 0.7148, 0.6799, 0.8462], ["P", 0.0217, 0.4973, 0.6576], ["La", 0.4202, 0.2218, 0.8817], ["O", 0.3026, 0.6631, 0.9655], ["P", 0.4814, 0.4837, 0.6593], ["O", 0.1321, 0.6627, 0.6639], ["P", 0.3203, 0.4966, 0.8182], ["P", 0.8036, 0.6393, 0.737], ["O", 0.9363, 0.9771, 0.8724], ["O", 0.2336, 0.4515, 0.8887], ["O", 0.0437, 0.1685, 0.67], ["O", 0.4677, 0.1647, 0.9267], ["P", 0.6311, 0.0574, 0.7404], ["O", 0.4872, 0.496, 0.6246], ["P", 0.1502, 0.3063, 0.6569], ["La", 0.4315, 0.1559, 0.6858], ["O", 0.1893, 0.3295, 0.9643], ["P", 0.5815, 0.5376, 0.8508], ["O", 0.1676, 0.803, 0.9652], ["La", 0.0849, 0.1966, 0.7888], ["La", 0.5509, 0.3414, 0.7814], ["O", 0.8361, 0.8401, 0.6678], ["P", 0.1672, 0.6671, 0.9513], ["O", 0.166, 0.8213, 0.6229], ["O", 0.5307, 0.0846, 0.722], ["O", 0.3415, 0.406, 0.7955], ["O", 0.2941, 0.8659, 0.7919], ["O", 0.678, 0.7744, 0.7917], ["O", 0.3983, 0.2912, 0.7238], ["O", 0.8174, 0.1404, 0.8029], ["O", 0.6566, 0.1541, 0.6669], ["O", 0.0946, 0.5354, 0.8574], ["O", 0.3353, 0.1551, 0.6261], ["P", 0.2548, 0.7828, 0.6446], ["O", 0.3209, 0.7062, 0.6253], ["O", 0.0303, 0.5317, 0.9649], ["O", 0.8317, 0.6971, 0.6236], ["O", 0.5563, 0.4031, 0.6677], ["O", 0.2912, 0.6121, 0.8091], ["O", 0.8855, 0.4359, 0.6725], ["O", 0.3584, 0.3405, 0.9243], ["O", 0.0008, 0.006, 0.8223], ["P", 0.4554, 0.9617, 0.793], ["O", 0.4395, 0.7591, 0.8712], ["O", 0.4994, 0.5405, 0.9645], ["O", 0.826, 0.6873, 0.9654], ["O", 0.1987, 0.0437, 0.7139], ["O", 0.8513, 0.6928, 0.7708], ["O", 0.9077, 0.9537, 0.7639], ["O", 0.8595, 0.1559, 0.9648], ["O", 0.6696, 0.9988, 0.8773], ["O", 0.9633, 0.9547, 0.9668], ["O", 0.8099, 0.1673, 0.6227], ["La", 0.8742, 0.1034, 0.9117], ["O", 0.4533, 0.5634, 0.8389], ["O", 0.9805, 0.2722, 0.873], ["P", 0.5925, 0.1732, 0.9428], ["P", 0.0578, 0.9901, 0.8526], ["O", 0.5408, 0.4963, 0.8825], ["O", 0.9219, 0.7232, 0.7163], ["O", 0.1263, 0.4365, 0.6654], ["O", 0.7048, 0.4807, 0.7378], ["La", 0.2447, 0.7725, 0.8412], ["La", 0.735, 0.9208, 0.8353], ["O", 0.5405, 0.0274, 0.6211], ["O", 0.2907, 0.1618, 0.965], ["O", 0.1236, 0.2061, 0.7347]]}, "definitions": "The barrier for holes is the channel's valence edge less the insulator's, and that for electrons is the insulator's conduction edge less the channel's. By our own rule, the glass's valence edge passes over one filled level for every 20 anions, which in oxides usually puts it 0.2 to 0.7 eV under the highest, and with nitrogen can put it further. Its conduction edge passes over up to as many empty levels that are spread over fewer than ten atoms.", "run_times": ["r²SCAN and HSE06 on the channel's crystal (8 atoms): 8 s on 16 vCPUs (Intel Xeon).", "melt, quench and vibrations of the glass with PET-MAD, 6 runs (109 atoms): 2,513 to 5,210 s each on 4 vCPUs (AMD EPYC).", "r²SCAN relaxation of the glass in the DFT code, 6 runs (109 atoms): 321 to 1,168 s each on 16 vCPUs (AMD EPYC, Intel Xeon).", "levels of the glass in the DFT code, once with HSE06 and twice with dielectric-dependent PBE0, 6 runs (109 atoms): 305 to 1,242 s each on 16 vCPUs (AMD EPYC, Intel Xeon).", "melt and quench of the insulator on the channel with PET-MAD, 10 runs (276 atoms): 651 to 3,178 s each on 16 vCPUs (AMD EPYC, Intel Xeon).", "r²SCAN relaxation of the stack in the DFT code, 10 runs (372 atoms): 273 to 530 s each on 16 vCPUs (AMD EPYC, Intel Xeon)."]}